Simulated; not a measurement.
{"fragment": "B", "formula": "B", "covered_by": "B*, 4 in the cell, or 3.7 a nm²", "face": "Ir(211)", "about": "Part of a network of reactions for the thermal atomic layer deposition of Ir on itself. The slab was cut from the crystal at rev-vdW-DF2's lattice (a = 3.859 Å), and is 8.5 Å thick, with its lowest 50% of atoms held. It has (111) terraces three atoms wide, between (100) steps. In rev-vdW-DF2's tests of this slab with Cl, CO and an adatom, a finer k-mesh than the energies' moved an energy of adsorption by up to 0.008 eV (0.4%), a wider cell (where the site was the same) by 0.009 eV (0.5%), and more held layers by 0.02 eV (1.2%), where the percentages are of those energies' mean size.", "method": "Plane-wave PAW DFT in our DFT code. rev-vdW-DF2 made the structures and vibrations, from starts that learned potentials proposed, and r²SCAN+rVV10, optB88-vdW and RPBE are single points on those structures. optB88-vdW is close kin to rev-vdW-DF2, so their agreement shows little. RPBE has no dispersion, so it binds large fragments too weakly, to the slab and to each other. A star marks what is adsorbed. Energies are electronic, with no zero-point energy unless they say so. PET-MAD ran with D3 dispersion. The slab is Ir72, with its lowest 36 atoms held, in a cell of 1.09 nm² by 22.5 Å, with a dipole correction. Its k-mesh is 2×2 shifted for structures and 3×3 shifted for energies, which are extrapolated from a Gaussian smearing of 0.2 eV. Each energy had a search for lower electronic states. rev-vdW-DF2's also tested for a magnet, and the other methods have spin only where it found one. In a bond or a structure the slab's atoms are marked (s) and the layer's (l), and z is from the slab's highest atom under the layer alone. Atoms count as bonded within 1.22 times the sum of their covalent radii plus 0.1 Å, and hollows of different stacking aren't told apart. Wavenumbers are with the slab held still, so by the reduced mass the stretch of a bond to one of its atoms is too low, by up to about half where that atom is much the lighter. The layer is held still too, so the stretch of a heavy atom's bond to one of its light atoms can be several times too low. The layer serves as the surface. Its atoms stay near their places in the lowest arrangement found in which all touch the slab, and none of the slab's moves by over about 1.8 Å. Each energy is taken against that layer alone. Whatever the equation names is added to the whole layer. Whether such a layer would form, or last at a process's temperature, isn't tested here.", "the_layer_alone_in_rev-vdW-DF2": {"copies_by_their_bonds": {"B to 4 Ir": 4}}, "known_errors": ["Against 9 binding energies of H, O and small molecules on Ru, Rh and Ir, derived from measurements, the mean absolute error was 0.33 eV (29% of the mean size) in rev-vdW-DF2, 0.49 (43%) in r²SCAN+rVV10, 0.33 (29%) in optB88-vdW and 0.29 (25%) in RPBE. In rev-vdW-DF2, all of them were too strong. RPBE's error is mostly that of NH₃ and two alkanes, which it binds too weakly or not at all. In rev-vdW-DF2, 7 differences between them of over 0.2 eV (0.61 on average) were 25% off, and 100% had the right sign. So rev-vdW-DF2 missed our pass mark (0.2 eV and 25%, with differences under 50% off and 85% right in sign). Trends between faces are barely tested. No measured case had a halogen, a precursor or a large ligand, or was on Mo or a compound.", "No measured case had B, Si, P, a bare cluster or a C–C scission, and the error in an energy of formation grows with each atom.", "That check is of clean faces. Among spectators only two values were checked, water's binding among O on Ru and CO's barrier to burning among O on Rh (with 0.44 of a layer, against the measured 0.5), and the mean absolute error was 0.18 eV (20% of the mean size) in rev-vdW-DF2, 0.33 (37%) in r²SCAN+rVV10, 0.18 (21%) in optB88-vdW and 0.27 (30%) in RPBE. These are too few for a pass.", "A lower arrangement may exist. A fragment that is no step's reactant has seldom had such a start.", "Of 161 random states and tops on covered faces, a search twice as long from another seed found one lower by over 0.1 eV for 29 (18%), by 1.12 eV at most, and only a higher one for 25. It found one for 1 of the 2 that had none.", "In 14 random cases with no spin in the narrower cells, VASP's r²SCAN+rVV10 gave the saddles' heights over their two ends within 0.008 eV of this program's on average (1.0% of their mean size), and 0.04 eV at worst."], "search": "The learned potential PET-MAD relaxed 32 starts. Another learned potential relaxed the lowest again, with more starts. DFT relaxed 5 of the proposed structures.", "reaction": "BH3(g) → B* + 1.5 H2(g)", "its_energy_eV": {"covered": {"rev-vdW-DF2": -1.2, "r²SCAN+rVV10": -1.31, "optB88-vdW": -0.94, "RPBE": -0.87, "range": "0.44 eV, 41% of their mean size (0.37 eV without RPBE)", "signs": "agree"}, "clean": {"rev-vdW-DF2": -2.22, "r²SCAN+rVV10": -2.48, "optB88-vdW": -1.98, "RPBE": -1.94}}, "rise_from_the_clean_face_eV": {"rev-vdW-DF2": 1.03, "r²SCAN+rVV10": 1.18, "optB88-vdW": 1.04, "RPBE": 1.06, "range": "0.15 eV, 14% of their mean size (0.15 eV without RPBE)", "signs": "agree"}, "in_rev-vdW-DF2": {"bonded": "B to 4 Ir", "bonded_on_the_clean_face": "B to 4 Ir", "bonds_to_the_slab_Å": {"B1–Ir(s)": [2.07, 2.07, 2.1, 2.1]}, "bader_charge_e": 0.32, "work_function_eV": {"the_layer_alone": 5.62, "with_it": 5.6}, "wavenumbers_cm-1": "394 551 574", "structure_Å": "B1 0.00 0.00 -0.04; Ir(s) 1.56 -0.25 -1.43; Ir(s) -0.55 1.48 -1.42; Ir(s) -2.04 -0.34 0.02; Ir(s) 0.07 -2.07 0.02"}, "run_times": ["a search for a fragment's layers with the learned potential PET-MAD (98 atoms): 4,020 s on 16 vCPUs (AMD EPYC).", "anneals by molecular dynamics, and relaxations with a learned potential, and not DFT (76 atoms): 84 s on one shared H100.", "relaxations with a learned potential, and not DFT, 2 runs (76 to 77 atoms): 1 to 3 s each on one shared H100.", "rev-vdW-DF2 relaxation of a slab in our DFT code, 9 runs (76 to 77 atoms): 64 to 210 s each on 16 vCPUs (AMD EPYC, Intel Xeon).", "rev-vdW-DF2 single point on a slab in our DFT code, with a search for lower electronic states, 4 runs (76 to 77 atoms): 69 to 550 s each on 16 vCPUs (AMD EPYC, Intel Xeon).", "a search for a fragment's poses with the learned potential PET-MAD (77 atoms): 77 s on 16 vCPUs (AMD EPYC).", "r²SCAN+rVV10 single point on a slab in our DFT code, with a search for lower electronic states, 2 runs (76 to 77 atoms): 200 to 232 s each on 16 vCPUs (AMD EPYC, Intel Xeon).", "optB88-vdW single point on a slab in our DFT code, with a search for lower electronic states, 2 runs (76 to 77 atoms): 58 to 127 s each on 16 vCPUs (Intel Xeon).", "RPBE single point on a slab in our DFT code, with a search for lower electronic states, 2 runs (76 to 77 atoms): 43 to 76 s each on 16 vCPUs (AMD EPYC, Intel Xeon).", "rev-vdW-DF2 force constants of an adsorbate by finite differences in our DFT code (77 atoms): 81 s on 16 vCPUs (AMD EPYC)."]}